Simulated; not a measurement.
{"subject": "A step of wet etching: the Si–Si bond of SiH₂(OH)–Si(SiH₃)₃, attacked in water by HO₂⁻, as an oxidant, with 3 further water molecules", "context": "The cluster is a free molecule that stands for one site of silicon, with no lattice to hold it. The etchant is met in the SC-1 clean. Clusters and etchants are crossed systematically, so this needn't be a workable etch, and one step's rate isn't a film's etch rate.", "cluster_smiles": "O[SiH2:1][Si:2]([SiH3])([SiH3])[SiH3]", "etchant_smiles": "[O-:3][OH:4]", "numbered_atoms": "1 is the centre, 2 leaves it, and 3 or an atom like it attacks, and parts from 4. Protons on N, O, S and halogens are free to move, so the names are of the starting forms.", "total_charge": -1, "method": {"search": "A learned potential (OrbMol-v2), with a correction for the solvent that we fitted to DFT, searched at random for the complexes, intermediates and saddles, with protons passing directly or by way of the other molecules. It kept only paths on which the named etchant breaks the named bond, though a water may bind the centre too, and which leave the cluster's other bonds whole. So an attack by another of the molecules, on another bond or on a capping group may be faster. Most of that search ran on a quicker network that we taught to copy the potential, which then refined the lowest. All structures are closed shells, so no path by way of radicals, or of the solid's own electrons and holes, was searched.", "structures_and_vibrations": "B3LYP-D4 in PySCF, in a C-PCM continuum of water with SMD's radii (but at least 2 Å for metals), then converged the lowest candidates, followed each saddle downhill to both its ends by relaxations in short steps, and gave the vibrations, by differences of its forces. Its basis is def2-SVP on H to F, and def2-TZVP on heavier atoms without the main groups' f functions, with diffuse functions on N, chalcogens and halogens. Every structure, vibration and energy here is from DFT or beyond. ", "energies": "Final energies are single points by PySCF, in the def2-TZVPD basis with density fitting, in SMD's continuum of water at 25 °C, with SMD18's radii for Br and I and at least 2 Å for each metal. Elements past Kr have def2's scalar-relativistic core potentials, and there is no other relativity, no spin–orbit coupling and no counterpoise correction. The second continuum is C-PCM, with 1.2 times the van der Waals radii (1.32 Å for H, and at least 2.4 Å for metals) and no surface tensions. The values in a vacuum are on the same structures. There most ions with two or more negative charges don't bind their last electrons, which only the basis holds in. CCSD(T) is a composite estimate of its basis limit in a vacuum, with ωB97M-V's solvation energy added: Hartree–Fock in quadruple zeta, MP2's correlation extrapolated from triple and quadruple zeta (both by PySCF), and Psi4's DLPNO-CCSD(T) less its local MP2 in triple zeta, with its normal cut-offs, but for a tight one on pairs and looser ones on triples. The bases are jun-cc-pV(n+d)Z for H, B to F and Al to Cl, cc-pwCVnZ for the d block, and aug-cc-pwCVnZ less its highest diffuse shell for the heavier p block, with core potentials from Cu on. The d block's outer cores and the heavier p block's d shells are correlated, and other cores are frozen. On 14 small reactions of ours, the local approximation was 0.014 eV (0.6% of their mean size) from canonical CCSD(T) on average, and at most 0.04 eV (3%), and bound every complex a little too weakly.", "charges_and_bond_orders": "Charges, Wiberg's bond orders (both in intrinsic atomic orbitals) and frontier levels are ωB97M-V's in SMD. Atoms are numbered by their lines in that point's own structure, and angles are in degrees.", "free_energies": "A free energy adds to each method's energy the zero-point and thermal terms of a rigid rotor and harmonic oscillator, with Grimme's free-rotor entropy for soft modes, at 1 mol/L. Each state is the lowest arrangement that was found for it, with no symmetry number or entropy of conformers, so values are for one bond. Changes of conformer and of hydrogen bonds, the moves of protons away from an intermediate's centre or within the reactants' and products' complexes, and a metal's uptake of water are all taken to be fast.", "barriers_and_rates": "The barrier is the largest rise in free energy along the path, from the separate reactants, their complex, or any intermediate that is reached before that rise's top. B3LYP-D4, with estimated thermal terms, judges which minima off the path are so reached. But where such a minimum seemed deep enough to raise the barrier, and its way in lay within about 30 kJ/mol of that top, ωB97M-V at 25 °C settles it for all methods. Every method's barrier is along the path that is lowest by ωB97M-V, which needn't be its own lowest. Rates are Eyring's, with no tunnelling or recrossing. The continuum is that of pure water at 25 °C at every temperature, which is a rough stand-in for a hot or concentrated bath, and its own entropy is counted in the energy. Bringing molecules together costs a gas's entropy here, so a barrier from the separate reactants probably grows too fast with temperature, by roughly 15 kJ/mol in 100 K, and these rates give no reliable activation energy."}, "known_errors": "These calculations missed their check against measurements, in every method. On 31 measured rates of molecules in water, ωB97M-V's barriers are 13 kJ/mol (17%) off on average, which is over a hundredfold in rate. It orders 49 of 53 clearly different pairs of molecules' rates rightly, but its differences are about as far off as the measured ones are large. Against 19 etch rates of Si, Ge and their compounds, each taken as one site's barrier, it's 27 kJ/mol (30%) off, and orders only 16 of 21 clear pairs rightly, so it doesn't predict selectivities. Its 22 activation energies are 30 kJ/mol (51%) too low on average. No molecule tested an oxidation, fluoride's attack on Si, or any bond of Si or Ge but Si–O, and nothing tested HfO₂, ZrO₂, a low-k film or any III–V compound but AlN. For Si–Si and Si–H bonds, ωB97M-V's barriers are 4 kJ/mol (5%) off on average against five etch rates of silicon, in baths with no oxidant. In our oxidations by peroxides, ωB97M-V is on average 14 kJ/mol (about 12% of the barrier) above CCSD(T) at 100 highest saddles whose O–O is over 1.7 Å, by up to 49, but on average level with it at 292 shorter ones. So a barrier with a long O–O is probably too high, and its choice between two mechanisms with unlike O–O lengths is unreliable. The products' complex is the lowest oxidised form that was found, which may lie further steps beyond the last saddle. In our own tests, three new searches in place of the one, with an earlier and less thorough way of following them up, moved 102 barriers by 4 kJ/mol (6%) on average, 13 of them by over 10, and by at most 26. Converging and vibrating the structures again in a triple-zeta basis on every atom moved 21 smaller cases' barriers by 1.2 kJ/mol (1.4%) on average, and by at most 4. The forces leave out the grid's response. Adding it, on a finer grid, moved 34 structures' free energies by 0.3 kJ/mol on average (0.4% of a typical barrier), and by at most 3.", "separate_reactants": {"about": "The zero of every level is the cluster alone at 1 mol/L, and the etchant together with its waters at 1 mol/L, each in the continuum. The etchant's waters are arranged as in a further search, for forms with fewer hydrogen bonds, whose softer vibrations lower the free energy. ", "cluster": {"centre": "Si2", "centre's_charge": 0.9, "centre's_neighbours": [{"atoms": "Si2–Si3", "group": "Si(Si)(Si)(Si), which leaves", "length_ang": 2.339, "bond_order": 0.96, "charge": -0.23}, {"atoms": "Si2–O1", "group": "OH", "length_ang": 1.668, "bond_order": 0.75, "charge": -0.91, "hydrogen_bonds_accepted": 0, "angle_from_the_leaving_atom": 106}, {"atoms": "Si2–H8", "group": "H", "length_ang": 1.489, "bond_order": 0.91, "charge": -0.17, "angle_from_the_leaving_atom": 111}, {"atoms": "Si2–H9", "group": "H", "length_ang": 1.489, "bond_order": 0.91, "charge": -0.17, "angle_from_the_leaving_atom": 111}], "highest_filled_eV": -9.664, "lowest_empty_eV": 0.653}, "etchant_with_its_waters": {"molecules": "HO₂⁻ + 3 H₂O", "highest_filled_eV": -8.871, "imaginary_modes_counted_as_real_per_cm": ["54i"]}}, "mechanism": "oxidation in several steps", "lowest_path_found": [{"point": "the reactants' complex", "molecules": "Si₅H₁₁O⁻ + H₂O₂ + 3 H₂O", "free_energy_at_25_C_kJ_per_mol": {"ωB97M-V": -2.3, "PBE0-D3(BJ)": -8.4, "r²SCAN-D4": -10.1, "LC-ωPBE-D3(BJ)": 0.0, "ωB97M-V in C-PCM": -4.6}, "energy_without_thermal_terms_by_ωB97M-V_kJ_per_mol": -74.9, "centre": "Si2", "centre's_charge": 0.91, "centre's_neighbours": [{"atoms": "Si2–Si3", "group": "Si(Si)(Si)(Si), which leaves", "length_ang": 2.361, "bond_order": 0.9, "charge": -0.26}, {"atoms": "Si2–O1", "group": "O", "length_ang": 1.615, "bond_order": 0.9, "charge": -1.02, "hydrogen_bonds_accepted": 3, "angle_from_the_leaving_atom": 114}, {"atoms": "Si2–H13", "group": "H", "length_ang": 1.498, "bond_order": 0.88, "charge": -0.19, "angle_from_the_leaving_atom": 106}, {"atoms": "Si2–H14", "group": "H", "length_ang": 1.498, "bond_order": 0.88, "charge": -0.2, "angle_from_the_leaving_atom": 106}], "imaginary_modes_counted_as_real_per_cm": ["59i", "28i"]}, {"point": "saddle 1", "what": "Between the two ends of its descents, Si2–O7 forms.", "unstable_mode_per_cm": "83i", "that_mode_mostly_changes": ["Si2–O7"], "free_energy_at_25_C_kJ_per_mol": {"ωB97M-V": 31.3, "PBE0-D3(BJ)": 37.0, "r²SCAN-D4": 29.0, "LC-ωPBE-D3(BJ)": 40.0, "ωB97M-V in C-PCM": 26.4}, "energy_without_thermal_terms_by_ωB97M-V_kJ_per_mol": -46.3, "centre": "Si2", "centre's_charge": 0.89, "centre's_neighbours": [{"atoms": "Si2–Si3", "group": "Si(Si)(Si)(Si), which leaves", "length_ang": 2.342, "bond_order": 0.93, "charge": -0.22}, {"atoms": "Si2–O1", "group": "OH", "length_ang": 1.679, "bond_order": 0.73, "charge": -0.89, "hydrogen_bonds_accepted": 1, "angle_from_the_leaving_atom": 114}, {"atoms": "Si2–O7", "group": "O(O)", "length_ang": 2.442, "bond_order": 0.15, "charge": -0.55, "hydrogen_bonds_accepted": 2, "angle_from_the_leaving_atom": 84}, {"atoms": "Si2–H13", "group": "H", "length_ang": 1.506, "bond_order": 0.86, "charge": -0.21, "angle_from_the_leaving_atom": 102}, {"atoms": "Si2–H14", "group": "H", "length_ang": 1.485, "bond_order": 0.89, "charge": -0.18, "angle_from_the_leaving_atom": 116}], "other_imaginary_modes_counted_as_real_per_cm": ["16i"]}, {"point": "intermediate 1", "what": "an adduct", "molecules": "Si₅H₁₃O₃⁻ + 3 H₂O", "free_energy_at_25_C_kJ_per_mol": {"ωB97M-V": 4.9, "PBE0-D3(BJ)": 12.3, "r²SCAN-D4": 6.9, "LC-ωPBE-D3(BJ)": 13.0, "ωB97M-V in C-PCM": 1.7}, "energy_without_thermal_terms_by_ωB97M-V_kJ_per_mol": -77.7, "centre": "Si2", "centre's_charge": 0.94, "centre's_neighbours": [{"atoms": "Si2–Si3", "group": "Si(Si)(Si)(Si), which leaves", "length_ang": 2.386, "bond_order": 0.87, "charge": -0.25}, {"atoms": "Si2–O1", "group": "OH", "length_ang": 1.798, "bond_order": 0.52, "charge": -0.91, "hydrogen_bonds_accepted": 1, "angle_from_the_leaving_atom": 95}, {"atoms": "Si2–O7", "group": "O(O)", "length_ang": 1.869, "bond_order": 0.46, "charge": -0.55, "hydrogen_bonds_accepted": 1, "angle_from_the_leaving_atom": 93}, {"atoms": "Si2–H13", "group": "H", "length_ang": 1.499, "bond_order": 0.88, "charge": -0.21, "angle_from_the_leaving_atom": 111}, {"atoms": "Si2–H14", "group": "H", "length_ang": 1.493, "bond_order": 0.86, "charge": -0.2, "angle_from_the_leaving_atom": 125}], "imaginary_modes_counted_as_real_per_cm": ["16i"]}, {"point": "saddle 2", "what": "Between the two ends of its descents, Si3–O7 forms, Si2–Si3 breaks and O7–O8 breaks.", "unstable_mode_per_cm": "239i", "that_mode_mostly_changes": ["O7–O8", "Si3–O7"], "free_energy_at_25_C_kJ_per_mol": {"ωB97M-V": 22.6, "PBE0-D3(BJ)": 18.4, "r²SCAN-D4": -5.6, "LC-ωPBE-D3(BJ)": 50.6, "ωB97M-V in C-PCM": 14.0}, "energy_without_thermal_terms_by_ωB97M-V_kJ_per_mol": -57.5, "centre": "Si2", "centre's_charge": 1.09, "centre's_neighbours": [{"atoms": "Si2–Si3", "group": "Si(Si)(Si)(Si), which leaves", "length_ang": 2.573, "bond_order": 0.59, "charge": -0.27}, {"atoms": "Si2–O1", "group": "OH", "length_ang": 1.728, "bond_order": 0.6, "charge": -0.93, "hydrogen_bonds_accepted": 1, "angle_from_the_leaving_atom": 170}, {"atoms": "Si2–O7", "group": "O(O)", "length_ang": 1.74, "bond_order": 0.61, "charge": -0.56, "hydrogen_bonds_accepted": 1, "angle_from_the_leaving_atom": 75}, {"atoms": "Si2–H13", "group": "H", "length_ang": 1.495, "bond_order": 0.84, "charge": -0.22, "angle_from_the_leaving_atom": 87}, {"atoms": "Si2–H14", "group": "H", "length_ang": 1.488, "bond_order": 0.86, "charge": -0.21, "angle_from_the_leaving_atom": 89}], "other_changing_bonds": [{"atoms": "Si3–O7", "length_ang": 2.706, "bond_order": 0.1}, {"atoms": "O7–O8", "length_ang": 1.577, "bond_order": 0.87}]}, {"point": "the products' complex", "molecules": "Si₅H₁₁O₂⁻ + 4 H₂O", "free_energy_at_25_C_kJ_per_mol": {"ωB97M-V": -499.5, "PBE0-D3(BJ)": -476.6, "r²SCAN-D4": -492.0, "LC-ωPBE-D3(BJ)": -485.8, "ωB97M-V in C-PCM": -501.2}, "energy_without_thermal_terms_by_ωB97M-V_kJ_per_mol": -574.8, "centre": "Si2", "centre's_charge": 1.35, "centre's_neighbours": [{"atoms": "Si2–Si3", "group": "Si(O)(Si)(Si)(Si), which leaves", "length_ang": 3.127, "bond_order": 0, "charge": 0.51}, {"atoms": "Si2–O1", "group": "O", "length_ang": 1.597, "bond_order": 0.93, "charge": -1.04, "hydrogen_bonds_accepted": 3}, {"atoms": "Si2–O7", "group": "O(Si)", "length_ang": 1.665, "bond_order": 0.68, "charge": -1.01, "hydrogen_bonds_accepted": 0}, {"atoms": "Si2–H13", "group": "H", "length_ang": 1.493, "bond_order": 0.84, "charge": -0.24}, {"atoms": "Si2–H14", "group": "H", "length_ang": 1.49, "bond_order": 0.85, "charge": -0.23}]}], "barrier": {"at_25_C_kJ_per_mol": {"ωB97M-V": 33.6, "PBE0-D3(BJ)": 45.3, "r²SCAN-D4": 39.1, "LC-ωPBE-D3(BJ)": 50.6, "ωB97M-V in C-PCM": 30.9}, "range_over_the_methods_kJ_per_mol": 19.7, "that_range_as_percent_of_ωB97M-V's_barrier": 59, "by_ωB97M-V_it_runs": "from the reactants' complex to saddle 1", "its_parts_by_ωB97M-V_kJ_per_mol": {"energy_in_a_vacuum": 6.8, "the_continuum": 21.7, "zero_point_energy": 1.8, "thermal_enthalpy": -2.8, "minus_T_times_entropy": 6.1}, "the_same_rise_by_the_structures'_B3LYP-D4_kJ_per_mol": 45.4}, "rates": [{"celsius": 25, "barrier_by_ωB97M-V_kJ_per_mol": 33.6, "log10_of_the_rate_per_second_with_1_mol_per_L_of_etchant": {"ωB97M-V": 6.9, "PBE0-D3(BJ)": 4.9, "r²SCAN-D4": 5.9, "LC-ωPBE-D3(BJ)": 3.9, "ωB97M-V in C-PCM": 7.4}, "log10_of_the_dilute_rate_constant_from_the_separate_reactants_by_ωB97M-V_L_per_mol_s": 7.3}, {"celsius": 80, "barrier_by_ωB97M-V_kJ_per_mol": 43.0, "log10_of_the_rate_per_second_with_1_mol_per_L_of_etchant": {"ωB97M-V": 6.5, "PBE0-D3(BJ)": 5.7, "r²SCAN-D4": 6.8, "LC-ωPBE-D3(BJ)": 3.6, "ωB97M-V in C-PCM": 7.2}}], "net_reaction": {"about": "That bond's reaction with the neutral reagent, between separate molecules in the continuum with no explicit water, each at 1 mol/L but for water, which is pure. The path's own products may differ from these, as by taking up water. Against eight measured equilibria, ωB97M-V's net reactions are 28 kJ/mol (109%) too favourable for the four in which HF replaces a borate's OH, and 6 (47%) off on average for the rest.", "smiles": "OO + O[SiH2][Si]([SiH3])([SiH3])[SiH3] >> O + O[SiH2]O[Si]([SiH3])([SiH3])[SiH3]", "free_energy_at_25_C_kJ_per_mol": {"ωB97M-V": -498.2, "PBE0-D3(BJ)": -472.3, "r²SCAN-D4": -486.6, "LC-ωPBE-D3(BJ)": -486.9, "CCSD(T)": -505.6, "ωB97M-V in C-PCM": -500.2}, "energy_without_thermal_terms_by_ωB97M-V_kJ_per_mol": -514.3}, "other_saddles_or_held_points": {"about": "These are the structures' own B3LYP-D4 energies, with no thermal terms, above the reactants' complex. None is on the paths above.", "list": [{"between": ["intermediate 1", "an intermediate with the bond broken and a new group on the centre"], "is_a_saddle": true, "energy_kJ_per_mol": 28.7, "changing_bonds_ang": ["Si–Si 3.12"]}, {"between": ["the products' complex", "an intermediate with the bond broken and a new group on the centre"], "is_a_saddle": true, "energy_kJ_per_mol": 34.0, "changing_bonds_ang": ["Si–O 2.64", "O–O 1.62"]}, {"between": ["an intermediate with the bond broken and a new group on the centre", "an adduct"], "is_a_saddle": true, "energy_kJ_per_mol": 40.5, "changing_bonds_ang": ["Si–Si 2.72"]}, {"between": ["the reactants' complex", "an adduct"], "is_a_saddle": true, "energy_kJ_per_mol": 50.9, "changing_bonds_ang": ["Si–O 2.46", "O–H 1.05", "O–H 1.46"]}]}, "starts_in_the_search": 8231, "series": ["SiH₂(OH) bound to a larger piece of Si or SiGe, in which what changes is the group that leaves", "SiH₂(OH)–Si(SiH₃)₃ with each etchant"], "structures_ang": {"the separate cluster": ["O 1.822 -0.106 2.356", "Si 1.155 -1.218 1.306", "Si -0.151 0.014 -0.194", "Si -1.883 1.068 0.984", "Si 1.201 1.629 -1.225", "Si -1.049 -1.424 -1.813", "H 2.390 -0.429 3.073", "H 2.227 -1.968 0.597", "H 0.332 -2.208 2.053", "H -2.735 0.057 1.664", "H -2.736 1.860 0.059", "H -1.326 1.985 2.014", "H 0.416 2.407 -2.219", "H 2.340 0.979 -1.926", "H 1.745 2.571 -0.212", "H -1.889 -2.471 -1.175", "H 0.038 -2.091 -2.579", "H -1.894 -0.655 -2.764"], "the reactants' complex": ["O 1.221 1.230 0.841", "Si 1.532 0.758 -0.672", "Si -0.224 -0.461 -1.673", "Si -2.119 0.874 -2.015", "Si 0.473 -1.241 -3.771", "Si -0.869 -2.328 -0.411", "O 1.734 -1.456 2.494", "O 2.255 -0.136 2.770", "O -0.749 -1.080 3.498", "O 1.608 3.764 1.566", "O -1.124 1.157 2.024", "H 0.818 -1.407 2.884", "H 1.805 1.913 -1.586", "H 2.743 -0.120 -0.754", "H -3.201 0.118 -2.702", "H -2.662 1.363 -0.717", "H -1.787 2.062 -2.847", "H -0.620 -1.977 -4.463", "H 1.632 -2.164 -3.637", "H 0.888 -0.111 -4.647", "H 0.316 -3.129 -0.001", "H -1.606 -1.926 0.815", "H -1.763 -3.212 -1.208", "H 1.876 0.415 1.999", "H -0.970 -0.274 2.958", "H -1.344 -1.770 3.168", "H 0.759 4.043 1.939", "H 1.460 2.816 1.285", "H -1.822 1.091 1.355", "H -0.260 1.190 1.508"], "saddle 1": ["O 0.285 2.130 -0.674", "Si -0.397 1.280 0.603", "Si -1.747 -0.521 -0.043", "Si -3.636 -0.681 1.336", "Si -2.511 -0.006 -2.199", "Si -0.661 -2.585 -0.158", "O 1.451 -0.194 -0.005", "O 1.799 0.009 -1.411", "O 2.461 3.706 0.285", "O 3.000 -2.256 0.679", "O 3.438 1.214 1.064", "H 0.879 1.557 -1.208", "H -1.413 2.309 1.029", "H 0.399 1.092 1.843", "H -3.251 -0.958 2.747", "H -4.413 0.588 1.318", "H -4.537 -1.778 0.889", "H -3.473 -1.024 -2.702", "H -1.370 0.053 -3.152", "H -3.193 1.317 -2.218", "H -1.651 -3.671 -0.409", "H 0.044 -2.913 1.107", "H 0.311 -2.617 -1.284", "H 1.313 -0.700 -1.867", "H 1.636 3.352 -0.104", "H 2.898 2.888 0.617", "H 2.399 -1.495 0.428", "H 3.874 -1.851 0.776", "H 2.672 0.677 0.693", "H 3.394 1.080 2.022"], "intermediate 1": ["O 2.155 -1.147 0.948", "Si 1.458 0.509 0.971", "Si -0.788 -0.195 0.580", "Si -0.986 -2.332 -0.369", "Si -2.254 1.125 -0.686", "Si -1.831 -0.461 2.663", "O 1.030 2.319 0.785", "O -0.018 2.756 1.690", "O 2.501 -1.750 -1.640", "O 0.985 0.140 -2.971", "O 0.771 2.770 -1.942", "H 1.762 -1.788 1.559", "H 1.715 0.726 2.431", "H 2.430 0.879 -0.099", "H -2.398 -2.808 -0.302", "H -0.593 -2.353 -1.805", "H -0.151 -3.342 0.338", "H -3.654 0.658 -0.472", "H -1.979 0.999 -2.144", "H -2.211 2.568 -0.334", "H -2.064 0.842 3.346", "H -0.987 -1.288 3.573", "H -3.151 -1.144 2.553", "H 0.863 1.851 -2.277", "H 2.186 -2.646 -1.832", "H 2.369 -1.627 -0.660", "H 1.509 -0.542 -2.482", "H 0.085 -0.217 -3.000", "H 0.796 2.675 -0.962", "H 0.451 2.824 2.542"], "saddle 2": ["O -1.897 -0.732 2.265", "Si -1.302 -0.686 0.643", "Si -0.258 -0.230 -1.664", "Si -1.521 -1.577 -3.110", "Si 1.910 -1.074 -1.936", "Si -0.256 1.871 -2.691", "O -0.792 0.976 0.698", "O -1.192 1.752 2.012", "O 1.941 1.695 0.860", "O 0.216 -1.241 4.022", "O 1.115 1.305 3.512", "H -1.704 1.022 2.445", "H -0.376 -1.855 0.751", "H -2.602 -0.977 -0.020", "H -2.906 -1.045 -3.268", "H -0.953 -1.709 -4.484", "H -1.657 -2.961 -2.571", "H 2.914 -0.312 -1.134", "H 2.402 -1.052 -3.345", "H 1.997 -2.490 -1.474", "H -1.612 2.491 -2.634", "H 0.138 1.845 -4.130", "H 0.676 2.815 -2.011", "H 0.260 1.562 3.093", "H 2.478 1.098 0.317", "H 1.011 1.420 0.699", "H 0.816 -1.895 3.633", "H -1.212 -0.995 2.925", "H 1.718 1.344 2.741", "H 0.647 -0.365 3.856"], "the products' complex": ["O 0.661 1.727 0.253", "Si -0.639 1.717 1.181", "Si -1.488 -1.260 0.738", "Si -0.282 -2.979 1.793", "Si -3.793 -1.704 0.866", "Si -0.873 -1.204 -1.535", "O -1.171 0.174 1.508", "O 2.720 3.432 0.488", "O 2.594 -0.072 0.367", "O 3.256 0.907 -2.196", "O 0.810 2.311 -2.302", "H 1.814 0.561 0.374", "H -1.785 2.430 0.542", "H -0.406 2.314 2.526", "H -0.615 -4.286 1.163", "H 1.181 -2.748 1.651", "H -0.604 -3.057 3.244", "H -4.089 -3.019 0.237", "H -4.250 -1.745 2.282", "H -4.577 -0.656 0.157", "H -1.405 0.017 -2.200", "H 0.600 -1.236 -1.723", "H -1.456 -2.395 -2.212", "H 1.940 2.814 0.424", "H 3.341 3.101 -0.178", "H 2.203 -0.957 0.328", "H 2.421 1.402 -2.348", "H 3.110 0.489 -1.318", "H 0.113 1.835 -2.777", "H 0.668 2.086 -1.331"]}, "run_times": ["search by a learned potential (OrbMol-v2) plus a model of solvation (30 atoms): 613 s on 32 vCPUs (AMD EPYC).", "convergence of saddles, with the descents to their ends, by B3LYP-D4 in C-PCM water, in PySCF, 6 runs (30 atoms): 574 to 1,928 s each on 16 vCPUs (AMD EPYC, Intel Xeon).", "relaxation of the lowest candidates by B3LYP-D4 in C-PCM water, in PySCF, 4 runs (30 atoms): 527 to 662 s each on 16 vCPUs (AMD EPYC, Intel Xeon).", "vibrations by B3LYP-D4 in C-PCM water, in PySCF, 5 runs (30 atoms): 675 to 1,013 s each on 32 vCPUs (AMD EPYC, Intel Xeon).", "def2-TZVPD single points in PySCF, in four functionals in SMD water, and in ωB97M-V also in C-PCM and a vacuum, 8 runs (30 atoms): 546 to 765 s each on 8 vCPUs (AMD EPYC, Intel Xeon).", "search by a learned potential (OrbMol-v2) plus a model of solvation, 3 runs (12 to 19 atoms): 27 to 329 s each on 16 vCPUs (AMD EPYC).", "relaxation of the lowest candidates by B3LYP-D4 in C-PCM water, in PySCF, 2 runs (18 to 19 atoms): 91 to 293 s each on 8 vCPUs (AMD EPYC).", "vibrations by B3LYP-D4 in C-PCM water, in PySCF, 2 runs (18 to 19 atoms): 237 to 289 s each on 16 vCPUs (AMD EPYC).", "relaxation of the lowest candidates by B3LYP-D4 in C-PCM water, in PySCF, 3 runs (3 to 12 atoms): 17 to 139 s each on 4 vCPUs (AMD EPYC).", "vibrations by B3LYP-D4 in C-PCM water, in PySCF, 3 runs (3 to 12 atoms): 7 to 170 s each on 4 vCPUs (AMD EPYC).", "search by a learned potential (OrbMol-v2) plus a model of solvation, 2 runs (3 to 4 atoms): 10 to 60 s each on 4 vCPUs (AMD EPYC).", "def2-TZVPD single points in PySCF, in four functionals in SMD water, and in ωB97M-V also in C-PCM and a vacuum, 5 runs (3 to 19 atoms): 18 to 288 s each on 4 vCPUs (AMD EPYC, Intel Xeon)."]}